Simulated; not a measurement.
{"formula": "SrCuSb", "space_group": "P6_3/mmc", "property": "point defect", "of": {"defect": "Sr on Cu's site"}, "method": {"name": "r²SCAN+rVV10 supercell at one k-point, searched from several starting structures in PBEsol, corrected for its size, and set against HSE06's band edges", "program": "VASP 6.6.1, with our DFT code for the band edges and the permittivity, and pydefect 0.10.1 for the correction", "known_error": "This sort of defect wasn't checked systematically, but donors' levels deeper than 0.1 eV were 0.4 eV from measured ones on average, and anion vacancies' 0.6 eV; formation energies were 0.5 eV off for Schottky and Frenkel pairs, nearly all in halides, and a like calculation of neutral oxygen vacancies was 0.8 eV off; those tests had no host whose gap r²SCAN closes."}, "notes": ["Only the nearest neighbours are listed, so longer bonds may be left out."], "caution": "Some of these results are doubtful; see the notes after them.", "structure": {"cell": {"a": 4.494, "c": 8.806}, "sites": [["Sr", "2a", 0, 0, 0], ["Cu", "2c", "1/3", "2/3", 0.25], ["Sb", "2d", "1/3", "2/3", 0.75]], "relaxed_in": "r²SCAN+rVV10", "starting_structure": "a calculated one from the Materials Project"}, "values": {"host_band_gap_eV": 0.4, "stable_charges": [1, 0], "transition_levels": [{"charges": "+1/0", "above_valence_band_eV": 0.37, "below_conduction_band_eV": 0.03, "kind": "shallow donor"}], "formation_energy_with_fermi_level_at_valence_band_top_eV": {"+1": 2.91, "0": 3.28}, "formation_energy_with_fermi_level_in_mid_gap_eV": 3.11, "growth_for_these_energies": {"favours_the_defect": "most", "chemical_potentials_from_elements_at_0_K_eV": {"Sr": -1.35, "Cu": 0.0}, "in_equilibrium_with": ["elemental Cu", "solid Sr₄Sb₃ from OQMD"]}, "opposite_growth": {"chemical_potentials_from_elements_at_0_K_eV": {"Sr": -2.44, "Cu": 0.0}, "in_equilibrium_with": ["elemental Cu", "solid SrCu₂Sb₂ from the Materials Project"], "adds_to_formation_energy_eV": 1.09}}, "ground_state": {"method": "r²SCAN+rVV10", "program": "our DFT code", "energy_above_hull_meV_per_atom": 0, "magnetic_order": "none"}, "notes_on_the_results": {"notes": ["Charges from +1 to −1 were calculated, in a supercell of 48 atoms whose images lie 11.8 Å apart. There, at one mean-value k-point, away from Γ, VASP relaxed eleven defect structures with PBEsol, and then, with r²SCAN+rVV10, the best at each charge that the defect held. A relaxation stops, often at its first step in the second functional, once it is predicted to gain under 4 meV more in the first or 8 meV in the second, and that gain is counted. One that runs out of steps may have up to 50 meV left. The size correction (after Kumagai and Oba) uses a static permittivity of 16.2 to 18.4 by axis. That permittivity may not be converged.", "Aligned by the mean electrostatic potential, HSE06's valence-band top lies 0.24 eV below r²SCAN+rVV10's, and its conduction-band bottom 0.13 eV above r²SCAN+rVV10's, whose gap is 0.03 eV with the supercell's settings. Since its bands meet or nearly do, r²SCAN+rVV10's edges needn't be the same states as HSE06's, so whatever rests on them is rough. Spin–orbit coupling is left out, and may narrow that gap by up to a few tenths of an eV. Unless it is said below, a deep level stays put while those edges move, so its depth changes by that edge's shift.", "The level (+1/0) is shallow: no deeper state of its electron was found by a search that began in PBEsol, and a hydrogen-like model with a calculated band mass of 0.75 free-electron masses binds it by roughly 0.033 eV.", "At a charge of +1, it has 4 Sb at 2.98 to 3.25 Å and 3 Sr at 3.23 to 3.26 Å, where Cu had 3 Sb at 2.59 Å and 3 Sr at 3.40 Å, and lies 1.0 Å off the site.", "At a charge of −1 the extra electrons spread widely from each of the search's usual starting structures that settled in PBEsol, whose conduction band lies too low. So four distorted starting structures were relaxed again at a k-point where that band lies 0.11 eV higher. None gave a settled structure with those electrons localised in the gap. A DX centre isn't ruled out.", "The remaining notes are on the crystal's structure and ground state.", "In r²SCAN+rVV10, a gap as narrow as this crystal's is often half the real one, or less.", "Spin–orbit coupling takes the ground state's density of states at the Fermi level from 0.00 to 0.09 per eV per atom."]}, "run_times": {"this_property": ["Our DFT code, r²SCAN single point, 2 runs (6 atoms): 6 s (75 k-points) and 8 s (405 k-points) on 4 vCPUs (AMD EPYC).", "Our DFT code, r²SCAN single point with band energies, 4 runs (6 atoms, 196 k-points): from 8 s (bands at 12 k-points) to 12 s (bands at 77 k-points) on 4 vCPUs (AMD EPYC), summing to 36 s.", "Our DFT code, HSE06 single point with band energies, 2 runs (6 atoms, 108 k-points): 23 s (bands at 1 k-point) and 45 s (bands at 3 k-points) on 16 vCPUs (AMD EPYC).", "Our DFT code, r²SCAN DFPT Γ-point phonons, permittivity and Born charges with their ground state (6 atoms, 405 k-points, 1,372-point k-mesh for the density and further k-points of its own for the field's response): 2.2 min on 16 vCPUs (AMD EPYC).", "pydefect, finite-size charge corrections, 9 runs: 2 to 3 s each on 4 vCPUs (AMD EPYC), summing to 19 s.", "Its runs, timed or not, include those on the perfect crystal, and any on an element, but not those behind its hull of competing phases."]}}